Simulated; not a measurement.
{"formula": "MoAlSi", "space_group": "Fdd2", "property": "optical response and colour of a metal", "method": {"name": "r²SCAN", "program": "dft", "known_error": "In our tests on 21 metals, its reflectance near 633 nm missed the measured one by 4 percentage points in the median, but by 19 to 28 in copper, TiN and AuAl₂, and in an earlier test by 38 in VN."}, "notes": ["The spectrum is that of independent particles, without local fields or spin–orbit coupling. The free electrons' damping isn't calculated, but taken as 0.1 eV. The transitions between bands are smeared by 0.1 eV, and their lifetimes, which would smooth peaks and dips, are left out.", "A reflectance is a flat surface's at normal incidence, and the colour is that of its mirror reflection in daylight. They and ε are means over polarisations. The film is free-standing and has that mean ε, and the sunlight is AM1.5G. The sphere is far smaller than the wavelength, and a value for a range is a mean over photon energy. The dip is the lowest clear local minimum from 390 to 750 nm, and its place is only rough.", "The lowest plasmon is taken as the first energy at which ε₁ rises through zero with an ε₂ under 2, or under 5 if that zero is sharp. The strongest peak of energy loss can lie far higher. Over 8 eV ε₁ often grazes zero, so the plasmon can be many eV wide, and another zero could have counted. Its energy hasn't been tested against measurement."], "caution": "The crystal's structure or ground state is in some doubt; see the notes after the results.", "values": {"unscreened_plasma_energy_of_free_electrons_eV": 3.37, "least_unscreened_plasma_energy_over_polarisations_eV": 2.95, "polarisation_of_plasmon_and_onset": "along a", "lowest_plasmon_eV": 20.31, "interband_onset_eV": null, "reflectance_percent": {"450 nm": 41, "550 nm": 46, "633 nm": 51, "650 nm": 52}, "permittivity_at_633_nm": {"ε1": 11, "ε2": 23}, "dip_in_reflectance": {"wavelength_nm": 390, "reflectance_percent": 40}, "interband_ε2": {"0.5 eV": 6.4, "0.75 eV": 5.3, "1 eV": 5.1, "1.25 eV": 6.3, "1.5 eV": 12, "2 eV": 22, "3 eV": 12, "5 eV": 20}, "colour_CIELAB": {"L*": 74, "a*": 1, "b*": 6, "C*": 6}, "sunlight_absorbed_by_an_opaque_piece_percent": 55, "daylight_through_a_10_nm_film_percent": 24, "width_of_hyperbolic_range_eV": 0.0, "absorption_of_a_small_sphere_in_water_um2_per_um3": {"400 to 700 nm": 9.4, "700 to 1350 nm": 2.2}, "mean_interband_ε2_from_800_to_2500_nm": 6.6}, "structure": {"cell": {"a": 4.744, "b": 8.73, "c": 8.219}, "sites": [["Mo", "8a", 0, 0, 0], ["Al", "8a", 0, 0, 0.3395], ["Si", "8a", 0, 0, 0.6645]], "relaxed_in": "r²SCAN", "starting_structure": "a calculated one from the Alexandria database"}, "ground_state": {"method": "r²SCAN", "program": "dft", "energy_above_hull_meV_per_atom": 29, "magnetic_order": "none"}, "notes_on_the_results": {"notes": ["The free electrons' plasma energy is 3.37 eV (3.7 along a, 3.5 along b and 2.9 along c). The plasmon is given for light polarised along a, where the crystal conducts best. That polarisation's ε₁ first rises through zero at 0.70 eV, but with an ε₂ of 5.9 that is too damped to count as a plasmon. The lowest zero that is sharp, or has little loss, is the plasmon at 20.31 eV.", "Up to 8 eV, the mean ε₂ of the transitions between bands has local peaks of 25 at 1.8 eV and 21 at 5.2 eV. For light polarised along a, the ε₂ of the transitions between bands is already over 1 at 0.3 eV, the lowest energy that is looked at, so no onset is given. A clear window, in which it stays under 1 just above the plasmon, is looked for only where the plasmon lies under 5 eV.", "At 633 nm, by axis, ε is 7.6 + 32i along a, 13 + 22i along b and 13 + 16i along c. Depending on the polarisation, it reflects 58% along a, 50% along b and 45% along c, a contrast of 13 points.", "Between 0.5 and 5 eV, a small sphere of it in water absorbs with its most prominent peak at 0.68 eV, where its cross-section for each volume is 8.2 μm² per μm³ and ε is −2.3 + 6.2i for the polarisation that absorbs most. By 5 eV that cross-section has risen further, to 22. The sphere's plasmon needs ε₁ near −3.5 and a small ε₂.", "From 5.16 eV to 5.67 eV, ε₁ is negative for one polarisation and positive for another, and that is the widest of several such stretches. But to count as hyperbolic it has to be larger in size than ε₂ in both, and no such range is 0.05 eV wide. Within that stretch it comes nearest at 5.48 eV, where ε is −0.95 + 17i along a, −0.11 + 18i along b and 3.1 + 21i along c.", "The remaining notes are on the crystal's structure and ground state.", "Another structure of this formula, one from the Materials Project in space group P3_212, lies 12 meV per atom below the crystal."]}, "run_times": {"this_property": ["r²SCAN single point with independent-particle optics (6 atoms, 9×9×9 k-mesh, 59 bands, k·p interpolation between the k-points): 40 s on 4 vCPUs (AMD EPYC)."]}}